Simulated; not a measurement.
{"formula": "LiTlS", "space_group": "P4/nmm", "property": "refractive index and optical absorption", "method": {"name": "r²SCAN+rVV10 by independent particles, moved to HSE06's gap, without excitons, local fields, phonons or spin–orbit coupling", "program": "dft", "known_error": "In our tests on 54 crystals with direct gaps over 1.2 eV, it missed the refractive index measured below the gap by 3% on average, while Abbe numbers were about a quarter too high, and absorption near the edge was often only half the measured."}, "notes": ["Local fields would lower the index and the absorption most for light polarised perpendicular to its layers. In our tests on four layered semiconductors, that index less the one within the layers was 0.2 to 0.6 too high, so a large birefringence may be half the real one, and a small one many times too small or of the wrong sign. If p, d or f levels of Tl form a band edge, spin–orbit coupling mixes them, which can brighten a weak or forbidden transition, though not one that parity forbids, and can shrink the spread between polarisations.", "The onsets share the error of HSE06's gap. In our tests on 150 semiconductors to which it gave 1 to 4 eV, HSE06 missed the measured gap by 0.3 eV on average, and was up to about 1 eV too narrow in ionic ones.", "Coordinates of k are in the reciprocal axes of the conventional cell.", "The remaining notes are on the crystal's structure and ground state.", "The gap in r²SCAN+rVV10 is typically 20 to 30% too narrow, by our tests.", "With spin–orbit coupling a gap in r²SCAN+rVV10 is usually too narrow, so it needn't be nearer the real one than the gap without."], "caution": "Some of these results are doubtful; see the notes after them.", "structure": {"origin_choice": 2, "cell": {"a": 3.919, "c": 8.35}, "sites": [["Li", "2a", 0.75, 0.25, 0], ["Tl", "2c", 0.25, 0.25, 0.3427], ["S", "2c", 0.25, 0.25, 0.8288]], "relaxed_in": "r²SCAN+rVV10", "starting_structure": "a calculated one, made by putting other elements into a structure from the Materials Project or the Crystallography Open Database and relaxing it with the learned potential PET-OMat"}, "values": {"refractive_index_at_long_wavelengths": 2.7, "electronic_permittivity": 7.31, "refractive_index_at_589_nm": 3.04, "refractive_index_at_589_nm_by_polarisation": {"across c": 3.08, "along c": 2.95}, "birefringence_at_long_wavelengths": 0.142, "birefringence_at_589_nm": 0.126, "abbe_number": null, "onset_of_direct_absorption_at_1_per_μm_eV": 2.16, "onset_above_band_gap_eV": 0.65, "onset_of_direct_absorption_at_10_per_μm_eV": 3.15, "direct_absorption_at_589_nm_per_μm": 0.79, "efficiency_of_an_ideal_solar_cell_0.5_μm_thick_by_direct_absorption_percent": 12.2}, "ground_state": {"method": "r²SCAN+rVV10", "program": "dft", "energy_above_hull_meV_per_atom": 34, "magnetic_order": "none"}, "notes_on_the_results": {"notes": ["Every transition is moved up by 0.34 eV, which makes the least direct gap 1.98 eV, as in HSE06. The band gap in HSE06 is 1.51 eV, and without phonons nothing is absorbed between the two.", "The transition across r²SCAN+rVV10's least direct gap, at a point near k = (0, 0, 0.39), is weak: its Kane energy 2|p|²/m is 0.13 eV, as a mean over polarisations (0.00 across c and 0.40 along c). The first transition at that point whose mean Kane energy is 1 eV or more lies 1.47 eV higher.", "Some polarisation reaches 1 per μm at 2.02 eV, and at 2.75 eV all of them do, a spread of 0.73 eV. By axis, it is first reached at 2.75 eV across c and 2.02 eV along c.", "Up to 9 eV, the mean ε₂, smoothed by 0.1 eV, has peaks of 16 at 3.8 eV and 7.8 at 6.6 eV.", "Light of 589 nm lies above the direct gap, so the index there is the real part of a complex one, which we haven't tested and which can change fast with the wavelength. The mean index rises by 0.2765 from 656 to 486 nm, for an Abbe number of 7.4, which doesn't count, since the crystal absorbs at or near those wavelengths.", "Sunlight (AM1.5G) offers 28.7 mA/cm² above the band gap of 1.51 eV, of which a film 500 nm thick on a mirror, with no reflection at its front, absorbs 11.2 by direct transitions. With only the radiative loss of a perfect absorber with that gap, a film's efficiency would be 12.2%. With so indirect a gap a real film also absorbs with a phonon's help, as silicon does, and could be far more efficient.", "Spin–orbit coupling, which is left out, narrows the least direct gap by 0.09 eV, and may move the onsets by as much."]}, "run_times": {"this_property": ["HSE06 single point with band energies (6 atoms, 128 k-points, bands at 4 k-points): 11 s on 16 vCPUs (AMD EPYC).", "r²SCAN+rVV10 single point with independent-particle optics (6 atoms, 128 k-points, 47 bands, k·p interpolation between the k-points): 37 s on 4 vCPUs (Intel Xeon).", "r²SCAN+rVV10 single point with independent-particle optics (6 atoms, 128 k-points, 1 k-point for the optics, 11 empty bands): 19 s on 4 vCPUs (Intel Xeon).", "Together these used 6.7 vCPU-minutes."]}}